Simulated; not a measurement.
{"formula": "RbY(SeO3)Cl2", "space_group": "P-1", "property": "spin–orbit splittings at the band edges", "method": {"name": "r²SCAN with spin–orbit coupling", "program": "dft", "known_error": "In our tests on 11 semiconductors with no atom heavier than tellurium, r²SCAN's split-off energies were typically 5% under the measured ones (in Carrier and Wei, arXiv:cond-mat/0403409), while its gaps are usually too narrow, and its spin splittings have had only one test against measurement (Sakano et al., arXiv:1205.3005)."}, "notes": ["The bands, and so the gap, were made self-consistent with spin–orbit coupling, with no atom moved.", "The crystal has an inversion, which with time reversal keeps every level twofold, so no band's spins are split.", "Coordinates of k are in the reciprocal axes of the conventional cell.", "The remaining notes are on the crystal's structure and ground state.", "The gap in r²SCAN is typically 20 to 30% too narrow, by our tests."], "values": {"r²SCAN_gap_without_the_coupling_eV": 4.93, "r²SCAN_gap_with_the_coupling_eV": 4.92, "valence_top_at": "zone-boundary point k = (0, 0.5, 0)", "conduction_bottom_at": "zone-boundary point k = (0.5, 0, 0.5)", "valence_spin_splitting_meV": 0, "valence_spin_splitting_coefficient_α_eV_Å": 0, "conduction_spin_splitting_meV": 0, "conduction_spin_splitting_coefficient_α_eV_Å": 0}, "structure": {"cell": {"a": 6.585, "b": 6.991, "c": 8.833, "alpha": 80.98, "beta": 74.71, "gamma": 88.88}, "sites": [["Rb", "2i", 0.2349, 0.2188, 0.3847], ["Y", "2i", 0.1399, 0.7529, 0.9804], ["Se", "2i", 0.3689, 0.2601, 0.9117], ["Cl", "2i", 0.1048, 0.6875, 0.2889], ["Cl", "2i", 0.2438, 0.8293, 0.6654], ["O", "2i", 0.1829, 0.0765, 0.985], ["O", "2i", 0.1858, 0.4301, 0.9708], ["O", "2i", 0.4969, 0.7592, 0.9499]], "relaxed_in": "r²SCAN", "starting_structure": "a calculated one from the Materials Cloud three-dimensional crystals database, as copied in the data set Massive Atomic Diversity"}, "ground_state": {"method": "r²SCAN", "program": "dft", "energy_above_hull_meV_per_atom": 0, "magnetic_order": "none"}, "notes_on_the_results": {"notes": ["Without the coupling, neither edge is a threefold level that lies clear of the other bands, so no split-off energy is given."]}, "run_times": {"this_property": ["r²SCAN+SOC single point with band energies (16 atoms, 30 k-points, with a search for the band edges over many further k-points): 17 s on 16 vCPUs (AMD EPYC)."]}}